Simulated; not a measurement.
{"formula": "Ag3MoBr2Cl6", "space_group": "C2/m", "property": "relaxed structure and formation energy", "method": {"name": "r²SCAN+U+rVV10 (U = 2.7 eV on Mo)", "program": "dft", "known_error": "On oxides and halides with a U in our tests, it missed measured formation enthalpies by 0.03 eV per atom and volumes by 2% on average. Its competing phases and elements may have used any of our builds. Put on one zero, their energies agreed within 0.13 meV per atom in nine of ten, but about one magnetic run in fifty ended in another state."}, "notes": ["A learned potential took the relaxation's first steps, and DFT finished it. No distortion of lower symmetry was looked for, except any that an order of spins or orbitals brings, so the crystal may be unstable against one.", "The hull is built from a list of measured and predicted phases of these elements, in the same method. Most of those were relaxed by a learned potential and then loosely by DFT, which in a few left the potential's cell as it was.", "The energies of the metals with a U, and of O₂, F₂ and Cl₂, each have a shift that is fitted to measured formation enthalpies.", "A label such as Ag1 counts that element's sites, in the structure's order.", "The formation energy is relative to fcc Ag, Mo's fitted energy, solid Br₂ and Cl₂'s fitted energy.", "Our list of phases has no other structure of this formula, so none was compared.", "r²SCAN+U+rVV10 can choose the wrong magnetic order, or give one to a crystal that really has none."], "caution": "Some of these results are doubtful; see the notes after them.", "values": {"formation_energy_eV_per_atom": -0.737, "energy_above_hull_meV_per_atom": 19, "band_gap_eV": 0.0, "states_at_fermi_level_per_eV_per_atom": 0.19, "unenhanced_sommerfeld_coefficient_mJ_per_K2_per_mol_of_atoms": 0.45, "density_g_per_cm3": 4.55, "volume_Å3_per_atom": 24.11, "magnetic_order": "ferrimagnetic", "kind_of_order_is_decided_in_this_method": true, "net_moment_μB_per_formula_unit": 1.05, "dimensions_of_bonding": 3, "is_polar": false, "nearest_neighbours_Å": {"Mo–Cl": 2.43, "Ag–Br": 2.6, "Ag–Cl": 2.71}, "neighbours": {"Ag1": "4 Cl at 2.71 Å and 2 Br at 2.73 Å [AgCl₄Br₂ octahedron, angles 84 to 96°]", "Ag2": "2 Br at 2.60 Å and 4 Cl at 2.72 Å [AgBr₂Cl₄ octahedron, angles 78 to 102°]", "Mo": "6 Cl (2 at 2.43 and 4 at 2.45 Å) [MoCl₆ octahedron]", "Br": "3 Ag (2 at 2.60 and 1 at 2.73 Å)", "Cl1": "1 Mo at 2.43 Å and 2 Ag at 2.72 Å", "Cl2": "1 Mo at 2.45 Å and 2 Ag at 2.71 and 2.72 Å"}, "shortest_distances_of_other_pairs_Å": {"Ag–Ag": 3.69, "Ag–Mo": 3.87}, "lowest_mixture_of_other_formulas": [{"formula": "MoCl3", "space_group": "C2/m", "share_of_atoms": 0.333, "formation_energy_eV_per_atom": -1.308, "structure_is_from": "the Materials Project"}, {"formula": "Ag3Cl4", "space_group": "P-1", "share_of_atoms": 0.292, "formation_energy_eV_per_atom": -0.596, "structure_is_by_analogy": true}, {"formula": "Ag3Br2Cl2", "space_group": "P-1", "share_of_atoms": 0.292, "formation_energy_eV_per_atom": -0.499, "structure_is_from": "OQMD"}, {"formula": "Br2", "share_of_atoms": 0.083}], "energy_above_that_mixture_meV_per_atom": 19}, "structure": {"cell": {"a": 13.609, "b": 7.375, "c": 5.767, "beta": 91.54}, "sites": [["Ag", "2a", 0, 0, 0], ["Ag", "4f", 0.25, 0.25, 0.5], ["Mo", "2d", 0, 0.5, 0.5], ["Br", "4i", 0.179, 0, 0.2265], ["Cl", "4i", 0.3571, 0, 0.7447], ["Cl", "8j", 0.0801, 0.2632, 0.7368]], "relaxed_in": "r²SCAN+U+rVV10 (U = 2.7 eV on Mo)", "before_relaxation": {"source": "a calculated one from the Alexandria database", "space_group": "C2/m", "cell": {"a": 14.552, "b": 7.566, "c": 5.943, "beta": 97.83}, "sites": [["Ag", "2a", 0, 0, 0], ["Ag", "4f", 0.25, 0.25, 0.5], ["Mo", "2d", 0, 0.5, 0.5], ["Br", "4i", 0.175, 0, 0.2295], ["Cl", "4i", 0.3759, 0, 0.7195], ["Cl", "8j", 0.0771, 0.278, 0.7347]]}}, "notes_on_the_results": {"notes": ["The states at the Fermi level are averaged over about 0.1 eV. Its bands overlap so little that this average may be what gives it most of them, so they and the Sommerfeld coefficient are only rough.", "Through its 2 Br and 4 Cl, Ag1 shares corners with 8 Ag (Ag–Br/Cl–Ag 127 to 128°) and 4 Mo. Through its 2 Br and 4 Cl, Ag2 shares edges with 2 Ag and 2 Mo, and corners with 4 Ag (Ag–Br/Cl–Ag 127 to 128°). Through its 6 Cl, Mo shares edges with 4 Ag, and corners with 4 Ag.", "In its magnetic order, a distortion strains the crystal by up to 1.2% and shifts atoms by up to 0.09 Å, which is averaged out in the structure that is given.", "Occupations of the d shells' natural orbitals, out of 1 for each spin, with U = 2.7 eV on Mo: Mo, majority 0.97, 0.93, 0.92, 0.38, 0.37 and minority 0.31, 0.30, 0.11, 0.10 × 2.", "The electrons with a U may settle in several states, and this is the lowest that a search found in this cell.", "It has no gap, as the valence and conduction bands overlap, by at least 0.06 eV.", "The crystal comes out as a metal with its U, which suits insulators: a U favours moments, and an order of charges or orbitals that would open a gap can be missed."]}, "run_times": {"relaxation_and_ground_state": ["The learned potential PET-MAD, first guess at the structure, which DFT may not use (12 atoms): 12 s on 4 vCPUs (Intel Xeon).", "r²SCAN+U+rVV10 single point, 11 runs (12 atoms): from 16 s (24 k-points, spin-polarised, light settings) to 51 s (30 k-points, spin-polarised) on 4 vCPUs (Intel Xeon), summing to 5.0 min.", "r²SCAN+U+rVV10 single point, 49 runs: from 8 s (12 atoms, 72 k-points, spin-polarised, light settings) to 10 min (24 atoms, 192 k-points, spin-polarised) on 16 vCPUs, summing to 40 min.", "r²SCAN+U+rVV10 search for the lowest filling of the orbitals, 3 runs (12 atoms, spin-polarised, light settings): from 37 s (12 k-points) to 3.4 min (9 k-points) on 4 vCPUs (Intel Xeon), summing to 5.0 min.", "r²SCAN+U+rVV10 single point (12 atoms, 30 k-points, spin-polarised): 3.6 min on 4 vCPUs (Intel Xeon).", "r²SCAN+U+rVV10 single point (12 atoms, 72 k-points, spin-polarised, light settings): 41 s on 16 vCPUs (Intel Xeon).", "r²SCAN+U+rVV10 relaxation, 9 runs (spin-polarised): from 25 s (12 atoms, 144 k-points, 2 steps) to 9.9 min (24 atoms, 80 k-points, 11 steps) on 16 vCPUs (Intel Xeon), summing to 27 min.", "r²SCAN+U+rVV10 single point with band energies, 5 runs (12 atoms, 420 k-points, spin-polarised): from 62 s (bands at 45 k-points) to 2.0 min (bands at 454 k-points) on 16 vCPUs (Intel Xeon), summing to 6.8 min.", "Together these used 21 vCPU-hours."]}}